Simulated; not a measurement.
{"formula": "Au2AgSb", "space_group": "Pmc2_1", "property": "electric field gradients and quadrupole couplings", "method": {"name": "r²SCAN", "program": "dft", "known_error": "These runs use's own PAW data, which differ from the ground state's."}, "notes": ["The gradients are for atoms at rest. Vzz is the tensor's principal value of largest size. A coupling is the size of eQVzz/h, for the isotope's tabulated quadrupole moment Q (Stone, IAEA, INDC(NDS)-0833, 2021). A site's number counts its element's sites in the structure's order.", "Spin–orbit coupling is left out, which can move the gradients at and beside Au and Sb. In our tests it moved some heavy elements' by next to nothing, and Bi's in Bi₂Se₃ by over half."], "caution": "Some of these results are doubtful; see the notes after them.", "values": {"sites": {"Au1": {"Vzz_1e21_V_per_m2": -7.32, "asymmetry": 0.88, "Vzz_axis": "along a", "isotope": "197Au", "quadrupole_coupling_size_MHz": 96.8, "highest_NQR_line_MHz": 54.3}, "Au2": {"Vzz_1e21_V_per_m2": -9.02, "asymmetry": 0.34, "Vzz_axis": "along a", "isotope": "197Au", "quadrupole_coupling_size_MHz": 119, "highest_NQR_line_MHz": 60.8}, "Ag": {"Vzz_1e21_V_per_m2": 5.11, "asymmetry": 0.66}, "Sb": {"Vzz_1e21_V_per_m2": -3.33, "asymmetry": 0.59, "isotope": "121Sb", "quadrupole_coupling_size_MHz": 43.7, "highest_NQR_line_MHz": 12.4}}}, "structure": {"cell": {"a": 4.526, "b": 6.136, "c": 5.763}, "sites": [["Au", "2a", 0, 0.0351, 0], ["Au", "2b", 0.5, 0.3002, 0.008], ["Ag", "2a", 0, 0.4672, 0.2768], ["Sb", "2b", 0.5, 0.2281, 0.5204]], "relaxed_in": "r²SCAN", "starting_structure": "a calculated one from the Alexandria database"}, "ground_state": {"method": "r²SCAN", "program": "dft", "energy_above_hull_meV_per_atom": 101, "magnetic_order": "none"}, "notes_on_the_results": {"notes": ["By Löwdin's projections in the DFT code, Au1's d orbitals hold 9.72 electrons, and dxy + dx²−y² − (dxz + dyz)/2 − dz² is +0.06, with z along the axis of Vzz; Au2's d orbitals hold 9.70 electrons, and dxy + dx²−y² − (dxz + dyz)/2 − dz² is −0.03, with z along the axis of Vzz. These counts move charge from anions to cations, so they compare only between sites with like neighbours, and to about 0.03 electron. A positive imbalance makes Vzz more positive, but uneven p orbitals, which aren't counted, often outweigh it.", "The gradient at Au1 and Au2 is less sure than the known error says. Those of linear gold(I) were 11 to 38% too small, and those of square-planar gold(III) up to 1.9 mm/s off, most of all where the measured one is near zero.", "At Ag and Sb, a coarser mesh of k-points may change the gradient by up to a quarter, or by 0.04 × 10²¹ V/m² where it is small.", "Where the asymmetry is near 1, Vzz's sign and axis say little."]}, "run_times": {"this_property": ["r²SCAN single point with electric field gradients (8 atoms, 2,464 k-points): 2.2 min on 4 vCPUs (Intel Xeon).", "r²SCAN single point with electric field gradients on a coarser k-mesh as a check (8 atoms, 1,120 k-points): 1.9 min on 4 vCPUs (Intel Xeon).", "r²SCAN single point (8 atoms, 588 k-points): 95 s on 4 vCPUs (Intel Xeon).", "Together these used 23 vCPU-minutes."]}}